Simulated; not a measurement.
{"formula": "Sc5In2Si", "space_group": "I4/mcm", "property": "a calculation that gave no result", "of": {"calculation": "the spins' linear response", "settings": {"transition": "Curie", "functional": "r2SCAN"}}, "method": {"name": "the spins' linear response, for the crystal as relaxed in r²SCAN", "program": "dft"}, "caution": "The crystal's structure or ground state is in some doubt; see the notes after the results.", "structure": {"cell": {"a": 11.277, "c": 5.476}, "sites": [["Sc", "4b", 0, 0.5, 0.25], ["Sc", "16k", 0.0765, 0.2089, 0], ["In", "8h", 0.1639, 0.6639, 0], ["Si", "4a", 0, 0, 0.25]], "relaxed_in": "r²SCAN", "starting_structure": "a calculated one, made by putting other elements into a structure from the Materials Project or the Crystallography Open Database and relaxing it with the learned potential PET-OMat"}, "ground_state": {"method": "r²SCAN", "program": "dft", "energy_above_hull_meV_per_atom": 29, "magnetic_order": "ferromagnetic", "kind_of_order_is_decided_in_this_method": false}, "notes_on_the_results": {"notes": ["The calculation in r²SCAN gave no ordering temperature. In this calculation the moments die, so there is nothing to couple.", "The remaining notes are on the crystal's structure and ground state.", "The magnetic order is undecided, since the lowest states are too close to rank with confidence. DFT often gives a metal weak moments that the real one lacks, so this one's may not be real."]}, "run_times": {"this_calculation": ["r²SCAN single point (16 atoms, 45 k-points, spin-polarised, light settings): 29 s on 4 vCPUs (AMD EPYC)."]}}